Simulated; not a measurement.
{"material": "amorphous SiO₂/largely crystalline HfO₂ with an oxide layer of 50% Bi and 50% Sn, at 3.6×10¹⁴ cations/cm²", "family": "thinner and thicker dipole layers between amorphous silica and largely crystalline hafnia", "design": {"dopant": "Bi", "codopant": "Sn", "share": 50, "cations": 4}, "added_cations_1e14_per_cm2": {"Bi": 1.81, "Sn": 1.81}, "method": "Learned potentials made this structure. NEP89 quenched the two films, and PET-MAD relaxed them, and then, with every mass set to 25 u, melted the middle of the stack at 5000 K, held it at 3200 K for 4.5 ps, cooled it to 1400 K in 9 ps and then to 100 K, and relaxed it. r²SCAN at 500 eV (PAW, Γ point, dipole correction) then relaxed it for up to 12 steps, towards 0.12 eV/Å. Atoms tagged 0 stayed where the potentials put them, and those tagged 2 moved as one body. The undoped stacks' and crystalline oxides' values were calculated beforehand in the DFT code, with the same PAW files. A threshold shift is the vacuum step of a blank, which is the same stack with a layer of HfO₂, less this stack's. The blank's layer has as many cations as this one. What HSE06 adds to the blank is taken from a blank with eight. No cell was tested for whether bonds still join the silica to the hafnia.", "check_against_measurements": "At this dose the method failed its check. With La, Al and Y, mean shifts from the blank were 0.165 V off, where predicting no shift gives 0.166, though the three came out in the measured order. From the stack with no layer, which wasn't the check's zero, they were 0.05 V off. The measured values were interpolated or scaled from other doses, and the other elements and quantities are unchecked at this one. No measured shift was compared for Bi. No measured shift was compared for Sn.", "limits": "There is no silicon channel, gate metal or fixed charge, and the layer was put at the interface by hand. The potentials have no explicit long-range electrostatics. PET-MAD's energies favour large dipoles more than r²SCAN's do, so it probably exaggerates differences between layers. The slab's free faces can set its gap. The melt's height is fixed by an assumed volume for each oxide, which the added thickness mostly repeats.", "note": "This is one small glass. Its step scatters from glass to glass by 0.6 to 1.2 V, depending on the layer, so only the mean of many is a prediction. A state's shares are as the DFT code divides it among the atoms, and another division would give other shares.", "zero_of_the_shifts": "The blank only adds HfO₂ to HfO₂, which should shift nothing, yet its vacuum step lies 0.21 ± 0.05 V from that of the stack with no layer, for an unknown cause. So the zero of these shifts is unsure by about that much, and those from the blank were mostly more negative than the measured ones. This layer's mean shift is negative from the blank and positive from the stack with no layer, so the calculation doesn't show which way it moves a threshold.", "threshold_shift_of_all_cells_V": {"mean": -0.192, "standard_error": 0.061, "cells": 123, "mean_from_the_stack_with_no_layer": 0.01}, "r2SCAN": {"vacuum_step_hafnia_less_silica_eV": -0.912, "slab_gap_eV": 3.043, "highest_filled_state_shares": {"Si": 0.0, "O": 0.95, "Hf": 0.05, "Sn": 0.0, "Bi": 0.0}, "lowest_empty_state_shares": {"Si": 0.0, "O": 0.44, "Hf": 0.07, "Sn": 0.05, "Bi": 0.44}, "threshold_shift_V": -0.434, "largest_force_left_eV_per_angstrom": 0.097, "dopants": {"Bi": {"effective_coordination_number": 3.68, "oxygen_bond_angstrom": 2.232, "share_of_its_oxygens_on_Si": 0.12, "share_of_its_oxygens_on_Hf": 1.0}, "Sn": {"effective_coordination_number": 4.29, "oxygen_bond_angstrom": 1.969, "share_of_its_oxygens_on_Si": 0.56, "share_of_its_oxygens_on_Hf": 0.56}}, "Si_O_Si_bridges": 41, "oxygens_on_one_Si": 14, "O_O_bonds": 0}, "structure_from_the_learned_potentials": {"cell_angstrom": [10.5, 10.5, 28.0], "elements": "Si O Si O O Si Si O Si O O O O Si O Si O O O O Si O Si O O Si Si Si O O O O Si O O Si O O O Si O O O Si O Si O O O O O O O Si Si O O O O O O O Si Si Si O Si O O Si O O Hf Hf Hf Hf Hf O O O Hf Hf O Hf Hf O O O O O O Hf O O O O O O Hf Hf O Hf O O O O O O Hf O O O Hf O Hf O Hf Hf O O O O O Hf O Hf O O O O O Hf Hf O Hf Hf O O O O O O O O Sn O Sn O O O Bi O Bi O O", "tags": "11110010100100000000010111100001010100101010001010110011000111111111001122212222211122112112121211111212111212122212112122121212122112212111212211111111111", "positions_angstrom": [[7.476, 4.901, 9.076], [6.476, 4.348, 13.048], [9.696, 9.216, 11.097], [8.894, 7.813, 10.903], [0.617, 8.298, 5.806], [5.634, 7.336, 8.487], [5.289, 5.394, 13.495], [6.863, 6.361, 8.936], [9.344, 6.251, 10.704], [8.092, 10.269, 7.883], [0.619, 5.64, 5.942], [5.071, 7.892, 9.859], [3.835, 1.949, 5.316], [0.667, 4.243, 6.772], [4.625, 6.351, 7.661], [8.202, 0.136, 6.288], [4.425, 3.103, 7.558], [7.179, 9.641, 5.476], [0.771, 4.534, 8.37], [8.822, 2.155, 8.517], [4.677, 1.736, 8.396], [6.992, 4.09, 10.414], [8.435, 2.931, 7.15], [1.526, 1.004, 10.004], [6.061, 6.759, 13.878], [2.997, 6.078, 11.511], [3.019, 0.882, 10.692], [1.352, 7.004, 6.402], [7.817, 1.752, 6.165], [5.42, 7.312, 5.315], [9.778, 3.491, 6.45], [8.73, 5.388, 11.959], [3.579, 0.453, 5.959], [8.427, 2.789, 12.358], [2.006, 3.444, 6.339], [4.202, 8.696, 10.935], [9.753, 10.49, 5.808], [1.272, 7.04, 8.036], [3.099, 7.684, 11.53], [5.799, 8.831, 5.881], [5.06, 9.295, 12.136], [2.869, 7.014, 5.854], [2.635, 9.948, 14.644], [7.788, 0.97, 8.931], [6.238, 1.427, 8.72], [0.658, 9.84, 6.304], [8.979, 5.376, 9.393], [2.009, 0.063, 5.749], [0.42, 6.308, 10.442], [0.725, 9.852, 7.913], [7.418, 0.594, 10.494], [7.742, 1.473, 16.472], [3.978, 0.544, 7.537], [3.627, 3.347, 6.162], [1.255, 6.781, 13.696], [0.784, 9.033, 10.656], [5.976, 8.555, 7.474], [4.214, 4.76, 5.563], [7.401, 4.099, 7.673], [4.35, 5.472, 12.146], [2.649, 6.997, 14.551], [3.957, 1.914, 9.862], [7.629, 4.144, 11.934], [1.311, 5.849, 9.174], [7.807, 0.167, 17.417], [1.616, 3.401, 14.452], [0.68, 10.222, 9.49], [0.463, 8.146, 13.487], [4.566, 9.791, 5.398], [4.319, 6.324, 6.058], [9.234, 9.95, 12.502], [2.714, 5.562, 9.983], [7.005, 4.377, 21.154], [9.592, 2.624, 22.252], [4.342, 9.626, 22.245], [4.156, 2.066, 16.779], [9.594, 9.623, 22.25], [8.445, 0.877, 22.678], [5.596, 6.124, 20.669], [2.874, 6.126, 20.865], [1.758, 4.377, 21.156], [7.858, 6.331, 18.238], [4.077, 1.615, 14.879], [1.007, 2.662, 18.234], [9.591, 6.122, 22.252], [5.636, 4.379, 22.629], [1.523, 7.943, 19.039], [7.096, 4.62, 19.029], [0.385, 7.879, 22.618], [3.307, 3.915, 17.073], [4.856, 8.96, 15.081], [1.758, 7.877, 21.148], [0.047, 0.727, 14.639], [8.444, 4.377, 22.68], [2.028, 1.73, 16.608], [0.385, 4.372, 22.626], [9.627, 2.459, 18.166], [1.429, 0.752, 18.967], [2.992, 8.411, 16.003], [1.92, 1.418, 14.594], [5.714, 3.294, 17.325], [7.007, 7.872, 21.15], [8.378, 4.559, 16.806], [2.871, 2.629, 20.868], [7.148, 0.713, 18.844], [3.096, 0.982, 12.335], [6.716, 9.526, 16.947], [0.347, 2.619, 20.67], [7.733, 2.977, 17.848], [8.126, 6.122, 20.858], [6.429, 6.519, 16.8], [5.592, 2.635, 20.669], [7.008, 0.876, 21.15], [2.871, 9.627, 20.857], [0.492, 9.587, 18.486], [5.634, 0.878, 22.617], [2.483, 4.94, 15.478], [5.416, 9.507, 18.553], [8.445, 7.869, 22.678], [0.683, 4.331, 16.832], [8.121, 2.628, 20.864], [3.195, 7.88, 22.675], [1.018, 8.991, 16.514], [4.342, 2.628, 22.255], [4.122, 8.368, 17.664], [1.756, 0.876, 21.151], [4.417, 0.625, 18.04], [3.195, 0.875, 22.676], [6.925, 7.903, 19.06], [0.344, 9.628, 20.665], [5.636, 7.877, 22.621], [10.18, 9.32, 14.894], [4.563, 10.45, 13.652], [3.194, 4.38, 22.685], [4.343, 6.127, 22.254], [0.986, 6.113, 18.329], [5.594, 9.622, 20.662], [6.429, 0.653, 13.613], [9.275, 10.005, 17.575], [1.646, 4.379, 19.11], [0.351, 6.122, 20.671], [9.592, 10.392, 9.902], [0.385, 0.872, 22.624], [8.118, 9.624, 20.868], [7.834, 0.904, 12.33], [0.454, 5.856, 14.788], [6.551, 7.965, 15.373], [8.394, 8.555, 15.068], [4.357, 4.862, 14.726], [1.739, 5.775, 12.528], [9.83, 4.072, 15.226], [2.443, 6.437, 16.973], [4.87, 5.155, 18.005], [3.458, 9.9, 10.178], [9.708, 6.859, 17.944]]}, "structure_after_r2SCAN": {"cell_angstrom": [10.5, 10.5, 28.0], "elements": "Si O Si O O Si Si O Si O O O O Si O Si O O O O Si O Si O O Si Si Si O O O O Si O O Si O O O Si O O O Si O Si O O O O O O O Si Si O O O O O O O Si Si Si O Si O O Si O O Hf Hf Hf Hf Hf O O O Hf Hf O Hf Hf O O O O O O Hf O O O O O O Hf Hf O Hf O O O O O O Hf O O O Hf O Hf O Hf Hf O O O O O Hf O Hf O O O O O Hf Hf O Hf Hf O O O O O O O O Sn O Sn O O O Bi O Bi O O", "tags": "11110010100100000000010111100001010100101010001010110011000111111111001122212222211122112112121211111212111212122212112122121212122112212111212211111111111", "positions_angstrom": [[7.544, 4.933, 9.046], [6.676, 4.217, 12.928], [9.859, 9.116, 11.11], [9.025, 7.738, 10.962], [0.617, 8.298, 5.806], [5.634, 7.336, 8.487], [5.58, 5.398, 13.209], [6.863, 6.361, 8.936], [9.472, 6.198, 10.687], [8.092, 10.269, 7.883], [0.619, 5.64, 5.942], [5.077, 7.933, 9.82], [3.835, 1.949, 5.316], [0.667, 4.243, 6.772], [4.625, 6.351, 7.661], [8.202, 0.136, 6.288], [4.425, 3.103, 7.558], [7.179, 9.641, 5.476], [0.771, 4.534, 8.37], [8.822, 2.155, 8.517], [4.677, 1.736, 8.396], [7.178, 4.035, 10.354], [8.435, 2.931, 7.15], [1.48, 1.04, 9.974], [6.427, 6.746, 13.462], [3.241, 6.064, 11.356], [2.979, 0.911, 10.64], [1.352, 7.004, 6.402], [7.817, 1.752, 6.165], [5.42, 7.312, 5.315], [9.778, 3.491, 6.45], [8.941, 5.263, 11.916], [3.579, 0.453, 5.959], [8.676, 2.698, 12.276], [2.006, 3.444, 6.339], [4.212, 8.772, 10.852], [9.753, 10.49, 5.808], [1.272, 7.04, 8.036], [3.225, 7.678, 11.504], [5.799, 8.831, 5.881], [5.152, 9.466, 11.922], [2.869, 7.014, 5.854], [3.038, 10.003, 14.577], [7.788, 0.97, 8.931], [6.238, 1.427, 8.72], [0.658, 9.84, 6.304], [9.039, 5.469, 9.316], [2.009, 0.063, 5.749], [0.55, 6.226, 10.466], [0.725, 9.852, 7.913], [7.462, 0.658, 10.51], [8.077, 1.483, 16.051], [3.978, 0.544, 7.537], [3.627, 3.347, 6.162], [1.554, 6.829, 13.49], [0.914, 8.988, 10.584], [5.976, 8.555, 7.474], [4.214, 4.76, 5.563], [7.401, 4.099, 7.673], [4.659, 5.475, 11.843], [2.941, 7.05, 14.331], [3.949, 1.933, 9.848], [7.848, 4.03, 11.847], [1.387, 5.834, 9.144], [8.173, 0.16, 16.966], [1.868, 3.403, 14.164], [0.698, 10.21, 9.475], [0.772, 8.193, 13.27], [4.566, 9.791, 5.398], [4.319, 6.324, 6.058], [9.447, 9.88, 12.503], [2.851, 5.593, 9.842], [7.441, 4.328, 20.775], [10.028, 2.575, 21.873], [4.778, 9.578, 21.866], [4.482, 2.06, 16.441], [10.03, 9.575, 21.871], [8.881, 0.829, 22.299], [6.032, 6.076, 20.29], [3.31, 6.077, 20.486], [2.194, 4.328, 20.777], [8.226, 6.268, 17.824], [4.434, 1.711, 14.525], [1.336, 2.624, 17.899], [10.027, 6.074, 21.872], [6.072, 4.331, 22.25], [1.899, 7.922, 18.674], [7.527, 4.579, 18.676], [0.822, 7.83, 22.239], [3.667, 3.939, 16.693], [5.164, 8.806, 14.825], [2.194, 7.829, 20.769], [0.376, 0.716, 14.374], [8.88, 4.328, 22.301], [2.396, 1.764, 16.303], [0.821, 4.324, 22.247], [9.958, 2.415, 17.79], [1.766, 0.676, 18.581], [3.342, 8.362, 15.836], [2.215, 1.425, 14.244], [6.035, 3.264, 17.036], [7.443, 7.823, 20.771], [8.709, 4.555, 16.434], [3.307, 2.58, 20.489], [7.598, 0.656, 18.441], [3.061, 1.014, 12.269], [7.092, 9.498, 16.535], [0.783, 2.57, 20.291], [8.064, 2.956, 17.458], [8.562, 6.074, 20.479], [6.736, 6.453, 16.427], [6.028, 2.586, 20.29], [7.444, 0.828, 20.771], [3.307, 9.579, 20.478], [0.793, 9.527, 18.146], [6.07, 0.83, 22.238], [2.778, 4.947, 15.163], [5.85, 9.446, 18.187], [8.881, 7.821, 22.299], [0.997, 4.318, 16.535], [8.557, 2.58, 20.484], [3.631, 7.832, 22.296], [1.365, 8.915, 16.234], [4.778, 2.58, 21.876], [4.552, 8.231, 17.438], [2.192, 0.828, 20.772], [4.824, 0.525, 17.587], [3.631, 0.826, 22.297], [7.351, 7.865, 18.673], [0.78, 9.579, 20.286], [6.072, 7.828, 22.242], [10.446, 9.322, 14.732], [4.859, 10.407, 13.595], [3.63, 4.331, 22.306], [4.779, 6.079, 21.875], [1.333, 6.065, 18.025], [6.03, 9.574, 20.283], [6.813, 0.356, 13.659], [9.666, 9.996, 16.974], [2.064, 4.325, 18.747], [0.787, 6.073, 20.292], [9.62, 10.288, 9.934], [0.821, 0.823, 22.245], [8.554, 9.575, 20.489], [8.079, 0.83, 12.308], [0.733, 5.916, 14.578], [6.904, 7.89, 15.007], [8.788, 8.274, 14.813], [4.648, 4.962, 14.45], [2.062, 5.69, 12.434], [10.178, 4.074, 14.869], [2.823, 6.391, 16.709], [5.177, 5.188, 17.651], [3.385, 9.923, 10.108], [10.069, 6.861, 17.657]]}, "run_times": ["melt and quench of 2 cells with the learned potential PET-MAD, 64 runs (155 atoms): 1,879 to 5,284 s each on 4 vCPUs (AMD EPYC, Intel Xeon).", "r²SCAN relaxation, 128 runs (155 atoms): 81 to 1,087 s each on 16 vCPUs (AMD EPYC, Intel Xeon).", "HSE06 single point, 4 runs (155 atoms): 502 to 830 s each on 16 vCPUs (AMD EPYC, Intel Xeon)."]}